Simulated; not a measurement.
{"formula": "Mn7BO12", "space_group": "I4_1/acd", "property": "magnetic ground state among collinear orders", "method": {"name": "r²SCAN+U (U = 1.7 eV on Mn)", "program": "dft", "known_error": "On oxides and halides with a U in our tests, it told rightly whether a magnet has a net moment or is an antiferromagnet in 158 of 184, missed measured ordered moments by 0.3 μB on average, and gave an order to 10 of 11 that really have none. Its competing phases and elements may have used any of our builds. Put on one zero, their energies agreed within 0.13 meV per atom in nine of ten, but about one magnetic run in fifty ended in another state."}, "notes": ["The moments are spins alone, and a site's is that within a sphere whose radius is about 0.4 of its atom's shortest bond.", "A label such as Mn1 counts that element's sites, in the structure's order.", "The polarisation is averaged over about 0.1 eV."], "caution": "Some of these results are doubtful; see the notes after them.", "values": {"magnetic_order": "ferromagnetic", "kind_of_order_is_decided_in_this_method": false, "net_moment_μB_per_formula_unit": 28.0, "magnetisation_T": 1.65, "site_moments_μB": {"Mn1": 4.16, "Mn2": 3.21, "Mn3": 3.41, "Mn4": 3.35, "O1": 0.04, "O2": -0.04, "O3": -0.04}, "spin_polarisation_at_fermi_level_percent": 100, "whole_band_gap_of_the_insulating_spin_eV": 4.11, "list_of_orders": [{"order": "parallel spins", "energy_meV_per_magnetic_atom": 0}, {"order": "spins opposed in all of the Mn1–Mn4 pairs at 3.08 Å, none of the Mn2–Mn3 pairs at 3.09 Å and none of the Mn2–Mn4 pairs at 3.17 Å", "energy_meV_per_magnetic_atom": 16.8}, {"order": "spins opposed in half of the Mn1–Mn4 pairs at 3.08 Å, half of the Mn2–Mn3 pairs at 3.09 Å and 1/4 of the Mn2–Mn4 pairs at 3.17 Å", "energy_meV_per_magnetic_atom": 41}]}, "structure": {"origin_choice": 2, "cell": {"a": 9.285, "c": 18.39}, "sites": [["Mn", "8b", 0, 0.25, 0.125], ["Mn", "16c", 0, 0, 0], ["Mn", "16e", 0.0301, 0, 0.25], ["Mn", "16f", 0.2344, 0.4844, 0.125], ["B", "8a", 0, 0.25, 0.375], ["O", "32g", 0.0756, 0.1424, 0.9215], ["O", "32g", 0.1128, 0.1081, 0.6976], ["O", "32g", 0.1438, 0.0795, 0.0571]], "relaxed_in": "r²SCAN+U (U = 1.7 eV on Mn)", "starting_structure": "a guess, made by putting other elements into another crystal's structure, and relaxing or resizing it with learned potentials"}, "ground_state": {"method": "r²SCAN+U", "program": "dft", "energy_above_hull_meV_per_atom": 0}, "notes_on_the_results": {"notes": ["By their coarse meshes of k-points, the list's energies can be several meV off.", "This is the lowest state found from 16 collinear starts. The list's distances and energies, per Mn, are from rougher runs with fewer k-points, on the structure relaxed from parallel spins. With the two compared states relaxed and with the full k-points, the best other state lies 14.2 meV per Mn higher. The list leaves out further states, from +49 up.", "The electrons with a U may settle in several states, and this is the lowest that a search found in this cell.", "The ground state's Fermi level lies about 0.2 eV below a gap of about 0.3 eV, with 4 holes between them for every 80 atoms. It is a half-metal, with its gap in the minority spin.", "The crystal comes out as a metal with its U, which suits insulators: a U favours moments, and an order of charges or orbitals that would open a gap can be missed."]}}